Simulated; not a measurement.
{"formula": "BiInTe2", "space_group": "R3m", "property": "point defect", "of": {"defect": "F on Te's site", "site": ["Te", "3a", 0, 0, 0.5879]}, "method": {"name": "HSE06 supercell at one k-point, with the atoms held where r²SCAN+rVV10 left them after a search in PBEsol, and corrected for its size", "program": "VASP 6.6.1, with our DFT code for the band gap and the permittivities, and pydefect 0.10.1 for the correction", "known_error": "Twenty donors' levels were 0.13 eV from measured ones on average, but the eight deeper than 0.1 eV were 0.3 off and the worst 1.2; those tests had no host whose gap r²SCAN closes."}, "notes": ["A shallow level's depth isn't the hybrid's own, since the model takes its mass and permittivity from the study in r²SCAN."], "caution": "Some of these results are doubtful; see the notes after them.", "values": {"host_band_gap_eV": 0.15, "stable_charges": [0, -1], "transition_levels": [{"charges": "0/-1", "above_valence_band_eV": 0.0, "below_conduction_band_eV": 0.15, "kind": "shallow acceptor"}]}, "structure": {"cell": {"a": 4.412, "c": 24.324}, "sites": [["Bi", "3a", 0, 0, 0], ["In", "3a", 0, 0, 0.1724], ["Te", "3a", 0, 0, 0.4075], ["Te", "3a", 0, 0, 0.5879]], "relaxed_in": "r²SCAN+rVV10", "starting_structure": "a calculated one from the Alexandria database"}, "ground_state": {"method": "r²SCAN+rVV10", "program": "our DFT code", "energy_above_hull_meV_per_atom": 90, "magnetic_order": "none"}, "notes_on_the_results": {"notes": ["The perfect crystal gains by a distortion that a defect or a carrier set off in another calculation, so it is probably unstable at 0 K, and these numbers are for the undistorted form.", "Charges from +1 to −1 were calculated, in a supercell of 48 atoms whose images lie 12.3 Å apart. There, at one mean-value k-point, away from Γ, VASP relaxed 13 defect structures with PBEsol, and then, with r²SCAN+rVV10, the best at each charge that the defect held. A relaxation stops, often at its first step in the second functional, once it is predicted to gain under 4 meV more in the first or 8 meV in the second, and that gain is counted. One that runs out of steps may have up to 50 meV left. The size correction (after Kumagai and Oba) uses a static permittivity of 74 to 154 by axis, from our DFT code's perturbation theory with r²SCAN. That functional gives this crystal next to no gap, so the permittivity is a rough one, from a coarse k-mesh that avoids the points of high symmetry. Of two sites it is on the one that is lowest at a charge of +1, by 0.26 eV in PBEsol. Its other charges were started only there, and on another site its levels may differ.", "VASP then ran HSE06 on three of the defect's structures and on the perfect cell, with the atoms held. Those are the states that were stable in r²SCAN or might become so, and the hybrid hasn't tested any other charge. The valence-band top is the perfect cell's highest level, moved by r²SCAN's step from its k-point to the true top, and the gap of 0.1 eV is HSE06's by our DFT code. Spin–orbit coupling is left out, and may narrow that gap by up to about 1 eV.", "As the Fermi level rises through the gap, the defect's charge goes from 0 to −1. (0/−1) is shallow: no deeper state of its hole was found, and a hydrogen-like model with a calculated band mass of 0.11 free-electron masses binds it by under 0.01 eV. No positive state was found to be stable in the gap (though the crossing (+1/−1) lies only 0.04 eV inside the valence band).", "Counting from the valence-band top, the study from r²SCAN+rVV10's energies, in the same gap, has (0/−1) shallow, under 0.01 eV from the valence-band top by a hydrogen-like model.", "At a charge of −1, it has 2 In at 2.19 to 2.26 Å, where Te had 3 Bi at 3.19 Å and 3 In at 3.24 Å (of which 3 Bi are now 3.95 to 5.04 Å away and 1 In is now 3.77 Å away), and lies 2.3 Å off the site, and one In atom has moved 1.6 Å towards the defect's site.", "At a charge of −1 it has moved so far that it is really an interstitial beside a vacancy. With so narrow a gap in r²SCAN the bands are far from parabolic, so the band mass is rough, and so is a shallow level's depth. Only the nearest neighbours are listed, so longer bonds may be left out.", "In r²SCAN+rVV10 the crystal's bands meet or nearly do, so its step to the valence-band top is rough.", "The remaining notes are on the crystal's structure and ground state.", "Another structure of this formula, one built by analogy with a form of TlBiTe₂, in space group R-3m, lies 45 meV per atom below the crystal.", "The ground state's bands, in r²SCAN+rVV10, touch or overlap only slightly, and that functional can close a real gap."]}, "run_times": {"this_property": ["Our DFT code, r²SCAN single point, 2 runs (4 atoms): 5 s (75 k-points) and 28 s (1,728 k-points) on 4 vCPUs (AMD EPYC).", "Our DFT code, r²SCAN single point with band energies, 3 runs (4 atoms): from 10 s (392 k-points, bands at 11 k-points) to 20 s (392 k-points, bands at 181 k-points) on 4 vCPUs, summing to 42 s.", "Our DFT code, r²SCAN single point with band energies (4 atoms, 392 k-points, bands at 612 k-points): 17 s on 16 vCPUs (AMD EPYC).", "Our DFT code, HSE06 single point with band energies, 3 runs (4 atoms, 108 k-points): from 23 s (bands at 3 k-points) to 55 s (bands at 6 k-points) on 16 vCPUs (Intel Xeon), summing to 1.9 min.", "Our DFT code, r²SCAN DFPT permittivity and Born charges with their ground state (4 atoms, 64 k-points): 2.5 min on 4 vCPUs (Intel Xeon).", "Our DFT code, r²SCAN DFPT Γ-point phonons with their ground state (4 atoms, 64 k-points): 5.5 min on 4 vCPUs (Intel Xeon).", "pydefect, finite-size charge corrections, 14 runs: 2 to 4 s each on 4 vCPUs, summing to 33 s.", "Its runs, timed or not, include those on the perfect crystal, and the semilocal search for the defect's structures."]}}